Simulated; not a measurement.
{"formula": "K3Na3Nb8O15(PO4)5", "space_group": "R32", "property": "band gap and magnetic moments under pressure", "method": {"name": "r²SCAN, from cells of slightly less and more volume with the shape and atoms relaxed, at 0 K", "program": "dft", "known_error": "In our tests of r²SCAN on nine mostly stiff crystals without moments, the gap's dE/d ln V was on average 1.0 eV from the measured one and its dE/dP 7 meV per GPa, though a soft crystal's error per GPa can be many times that, and those tests say nothing of a magnet's slopes."}, "notes": ["The remaining notes are on the crystal's structure and ground state.", "r²SCAN can choose the wrong magnetic order, or give one to a crystal that really has none."], "caution": "Some of these results are doubtful; see the notes after them.", "structure": {"cell": {"a": 9.008, "c": 30.384}, "sites": [["K", "9d", 0.5894, 0, 0], ["Na", "9e", 0.7851, 0, 0.5], ["Nb", "6c", 0, 0, 0.2345], ["Nb", "18f", 0.0058, 0.24, 0.0633], ["P", "6c", 0, 0, 0.4073], ["P", "9e", 0.4435, 0, 0.5], ["O", "6c", 0, 0, 0.4566], ["O", "9d", 0.2357, 0, 0], ["O", "18f", 0.0035, 0.1815, 0.2663], ["O", "18f", 0.0104, 0.8287, 0.9316], ["O", "18f", 0.0313, 0.2852, 0.1313], ["O", "18f", 0.0546, 0.856, 0.8117], ["O", "18f", 0.0495, 0.1773, 0.6122]], "relaxed_in": "r²SCAN", "starting_structure": "a measured one from the Crystallography Open Database"}, "values": {"gap_slope_with_pressure_meV_per_GPa": -1.2, "gap_slope_with_log_volume_eV": 0.12, "least_direct_gap_slope_with_log_volume_eV": 0.16, "log_moment_slope_with_log_volume": null, "hydrostatic_bulk_modulus_GPa": 105}, "ground_state": {"method": "r²SCAN", "program": "dft", "energy_above_hull_meV_per_atom": 0, "band_gap_eV": 0.09, "magnetic_order": "ferromagnetic", "kind_of_order_is_decided_in_this_method": false}, "notes_on_the_results": {"notes": ["With 1% less and more volume (steps of 0.01 in ln V), and the shape and atoms relaxed, in the same magnetic order, the pressure changes by +1.05 and −1.04 GPa, which is a bulk modulus of 105 GPa. Each 1% of volume changes a by 0.34% and c by 0.33%.", "The r²SCAN gap changes by −1 meV when squeezed and by +1 meV when stretched, so dE/d ln V is 0.12 eV and dE/dP is −1.2 meV per GPa.", "The least direct gap changes by −2 meV when squeezed and by +2 meV when stretched, so its dE/d ln V is 0.16 eV and its dE/dP is −1.5 meV per GPa.", "The moments are too weak for a slope, at 0.025 μB per atom. From the squeezed cell to the stretched one, the integral of the spin density's size is 0.025, 0.025 and 0.025 μB per atom.", "A slope of under 1 eV in the volume is within the method's error, so even its sign is unsure.", "The remaining notes are on the crystal's structure and ground state.", "The magnetic order is undecided, since no order with opposed spins was tried.", "In r²SCAN, a gap as narrow as this crystal's is often half the real one, or less."]}, "run_times": {"this_property": ["r²SCAN relaxation in a fixed cell, 5 runs (54 atoms, 4×4×4 k-mesh, spin-polarised): from 49 s (3 steps) to 2.9 min (4 steps) on 16 vCPUs, summing to 9.2 min.", "r²SCAN single point with band energies, 3 runs (54 atoms, 4×4×4 k-mesh, bands at 42 k-points, spin-polarised): 58 to 72 s each on 16 vCPUs (AMD EPYC), summing to 3.3 min.", "Together these used 3.3 vCPU-hours."]}}